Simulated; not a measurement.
{"formula": "Ti3GeC2", "space_group": "P6_3/mmc", "property": "the optical frequencies, with the atoms that move in each", "method": {"name": "lattice dynamics at Γ, starting from the crystal as relaxed in B3LYP", "program": "our DFT code", "run_in": "B3LYP", "as_run": ["Our DFT code calculated the vibrations at Γ from displacements in B3LYP, for the relaxed crystal. No second code here has checked a metal's vibrations in a hybrid."], "in_general": "The harmonic frequencies at the zone centre of the primitive cell are calculated in the ground state's own method and magnetic order, for a metal or an insulator. They leave out the longitudinal shift, anharmonicity and the rest of the zone, so they can't show that a crystal is stable. Against 15 or more crystals' measurements, r²SCAN's and HSE06's highest frequency was typically 2 or 3% off, more if soft. Our DFT code gives the force constants, or VASP the forces on displaced atoms, from which our own scripts take them. The scripts impose the crystal's symmetry and the acoustic sum rule, and find the modes."}, "notes": ["Our DFT code calculated the vibrations at Γ from displacements in B3LYP, for the relaxed crystal. No second code here has checked a metal's vibrations in a hybrid."], "structure": {"cell": {"a": 3.108, "c": 17.916}, "sites": [["Ti", "2a", 0, 0, 0], ["Ti", "4f", "1/3", "2/3", 0.1312], ["Ge", "2b", 0, 0, 0.25], ["C", "4f", "1/3", "2/3", 0.5719]], "relaxed_in": "B3LYP", "starting_structure": "a calculated one from the Materials Project"}, "values": {"lowest_optical_vibration_at_Γ_in_cm⁻¹": 76, "highest_vibration_at_Γ_without_the_longitudinal_shift_in_cm⁻¹": 675}, "notes_on_the_results": {"notes": ["Optical vibrations at Γ in cm⁻¹, each with the element that has the largest share of its kinetic energy: 76 (×2, 87% Ti), 84 (×2, 92% Ge), 111 (×2, 69% Ge), 126 (87% Ti), 154 (81% Ge), 174 (×2, 86% Ti), 178 (×2, 93% Ti), 229 (67% Ge), 263 (×2, 99% Ti), 264 (79% Ti), 266 (×2, 100% Ti), 275 (94% Ti), 384 (93% Ti), 393 (91% Ti), 540 (80% C), 559 (81% C), 603 (×2, 86% C), 604 (×2, 86% C), 610 (×2, 93% C), 611 (×2, 93% C), 652 (96% C), 675 (94% C).", "Each element's frequency in cm⁻¹, if one of its atoms moved in every primitive cell, all in step, with the other atoms held, as a root mean square over sites and directions: Ti 270, Ge 135 and C 577. That leaves out the forces between an atom and its own copies, the nearest 3.1 Å away, so an atom that moved alone could be far faster. The root mean square of all the frequencies at Γ, with the three acoustic ones as zero, is 388 cm⁻¹."]}, "run_times": {"this_calculation": ["Our DFT code, B3LYP finite-difference Γ-point phonons with their ground state (12 atoms, 768 k-points): 32 min on 32 vCPUs (AMD EPYC).", "Our DFT code, r²SCAN single point with band energies (12 atoms, 507 k-points, bands at 153 k-points): 5 s on 16 vCPUs (AMD EPYC).", "Together these used 17 vCPU-hours."]}}